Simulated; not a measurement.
{"formula": "La6GaAl", "space_group": "I4/mmm", "property": "orbital make-up of the electronic states", "method": {"name": "r²SCAN, with Löwdin's projections of the states", "program": "our DFT code", "known_error": "In our tests on 61 crystals, our DFT code and VASP agreed within 0.05 eV on a centre and 1 point on a share nine times in ten, but another choice of orbitals often changes a share by 10 to 60% of itself, and typically moves a centre by 0.1 eV, or by 0.3 for an early metal's d and 0.7 for a metal's p."}, "notes": ["Our DFT code projects the states on free atoms' orbitals, made orthogonal by Löwdin's method, and our own script averages over energy, so counts and shares are approximate.", "A shell's centre is the mean energy of the middle 80% of its filled states, over all its element's atoms, and its marks are the means around their 10% and 90% points. Its count includes its share of the bonds, so a formally empty shell has one too.", "Energies are from the Fermi level, and states are counted down to −12 eV, or −17 for La 5d, Ga 4s, Ga 4p and Al 3p. A shell may have gaps between its marks, so its centre is a mean and needn't be a level. Weight in a distant band can pull a mark far out, and the centre too.", "Densities of states are of both spins, and are converged to about 5%, except beside narrow peaks and in dips. Those at the Fermi level are averaged over about 0.1 eV, so beside a steep edge they take in its tail.", "The rest of the states lies in shells that aren't named, such as most elements' outer s, or in no orbital, as between the atoms. Most metals' empty p shells aren't projected on, so their neighbours' counts and shares take in part of that weight.", "The d shell of La is wide enough to take in part of the neighbours' states, so its weight in the filled states and at the Fermi level can be too high.", "The f shell of La is empty in the free atom, so its count is mixed in from other states, and its weight in the filled states and at the Fermi level depends much on the projection."], "caution": "The crystal's structure or ground state is in some doubt; see the notes after the results.", "values": {"filled_shells": {"La 5d": {"electrons_per_atom": 2.2, "centre_eV": -1.16, "lower_mark_eV": -3.2, "upper_mark_eV": -0.3}, "La 4f": {"electrons_per_atom": 0.1, "centre_eV": -0.76, "lower_mark_eV": -2.2, "upper_mark_eV": -0.1}, "Ga 4s": {"electrons_per_atom": 1.2, "centre_eV": -5.99, "lower_mark_eV": -6.4, "upper_mark_eV": -4.5}, "Ga 4p": {"electrons_per_atom": 2.0, "centre_eV": -1.5, "lower_mark_eV": -2.7, "upper_mark_eV": -0.3}, "Al 3p": {"electrons_per_atom": 1.9, "centre_eV": -1.5, "lower_mark_eV": -2.6, "upper_mark_eV": -0.3}}, "states_at_the_fermi_level_per_eV_per_atom": 0.94, "mean_states_per_eV_per_atom_in_ranges_from_the_fermi_level": {"−1.5 to 0 eV": 1.09, "−0.3 to 0 eV": 0.74, "0 to 0.3 eV": 0.88, "0 to 1.5 eV": 1.4}, "shares_at_the_fermi_level_percent": {"La 5d": 61, "La 4f": 10, "Ga 4p": 9, "Al 3p": 9, "the rest": 10}, "states_at_the_fermi_level_per_eV_per_atom_of_its_element": {"La 5d": 0.77, "La 4f": 0.13, "Ga 4s": 0.036, "Ga 4p": 0.69, "Al 3p": 0.68}}, "structure": {"cell": {"a": 5.527, "c": 17.301}, "sites": [["La", "4e", 0, 0, 0.2509], ["La", "8g", 0, 0.5, 0.1009], ["Ga", "2a", 0, 0, 0], ["Al", "2b", 0, 0, 0.5]], "relaxed_in": "r²SCAN", "starting_structure": "a calculated one from the Alexandria database"}, "ground_state": {"method": "r²SCAN", "program": "our DFT code", "energy_above_hull_meV_per_atom": 56, "magnetic_order": "antiferromagnetic"}, "notes_on_the_results": {"notes": ["Within 1.5 eV of the Fermi level the density of states, per eV and atom and averaged over about 0.1 eV, is highest (2.62) at the upper end of that range. Within 1.5 eV of the Fermi level it is lowest (0.70) at −0.20 eV.", "The remaining notes are on the crystal's structure and ground state.", "Only some starts reach its moments, and DFT often gives such a metal moments that the real one lacks, so this one's may not be real."]}, "run_times": {"this_property": ["Our DFT code, r²SCAN single point with density of states, 2 runs (16 atoms, 147 k-points, 576-point k-mesh for the density of states, spin-polarised): 2.2 to 3.0 min each on 16 vCPUs (AMD EPYC)."]}}